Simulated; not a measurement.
{"formula": "Li3Sc3HfS8", "space_group": "R-3m", "property": "electric field gradients and quadrupole couplings", "method": {"name": "r²SCAN", "program": "dft", "known_error": "In our tests on 74 crystals, 83 quadrupole couplings of various elements lay typically 10% from the measured ones, and within 25% four times in five, though small ones can be far off."}, "notes": ["The gradients are for atoms at rest. Vzz is the tensor's principal value of largest size. A coupling is the size of eQVzz/h, for the isotope's tabulated quadrupole moment Q (Stone, IAEA, INDC(NDS)-0833, 2021). A site's number counts its element's sites in the structure's order.", "Spin–orbit coupling is left out, which can move the gradients at and beside Hf. In our tests it moved some heavy elements' by next to nothing, and Bi's in Bi₂Se₃ by over half.", "The remaining notes are on the crystal's structure and ground state.", "The gap in r²SCAN is typically 20 to 30% too narrow, by our tests."], "caution": "Some of these results are doubtful; see the notes after them.", "values": {"sites": {"Li": {"Vzz_1e21_V_per_m2": 0.013, "asymmetry": 0.97, "isotope": "7Li", "quadrupole_coupling_size_MHz": 0.012, "highest_NQR_line_MHz": 0.007}, "Sc": {"Vzz_1e21_V_per_m2": -0.117, "asymmetry": 0.41, "Vzz_axis": "towards a neighbouring S", "isotope": "45Sc", "quadrupole_coupling_size_MHz": 0.625, "highest_NQR_line_MHz": 0.131}, "Hf": {"Vzz_1e21_V_per_m2": 0.32, "asymmetry": 0.0, "isotope": "177Hf", "quadrupole_coupling_size_MHz": 25.9, "highest_NQR_line_MHz": 5.55}, "S1": {"Vzz_1e21_V_per_m2": -0.084, "asymmetry": 0.0, "isotope": "33S", "quadrupole_coupling_size_MHz": 0.141, "highest_NQR_line_MHz": 0.071}, "S2": {"Vzz_1e21_V_per_m2": -0.95, "asymmetry": 0.14, "isotope": "33S", "quadrupole_coupling_size_MHz": 1.59, "highest_NQR_line_MHz": 0.797}}}, "structure": {"cell": {"a": 7.373, "c": 18.329}, "sites": [["Li", "9d", 0.5, 0, 0.5], ["Sc", "9e", 0.5, 0, 0], ["Hf", "3a", 0, 0, 0], ["S", "6c", 0, 0, 0.2538], ["S", "18h", 0.1643, 0.8357, 0.0787]], "relaxed_in": "r²SCAN", "starting_structure": "a calculated one from the Alexandria database"}, "ground_state": {"method": "r²SCAN", "program": "dft", "energy_above_hull_meV_per_atom": 3, "magnetic_order": "none"}, "notes_on_the_results": {"notes": ["Where the asymmetry is near 1, Vzz's sign and axis say little."]}, "run_times": {"this_property": ["r²SCAN single point with electric field gradients (15 atoms, 5×5×5 k-mesh): 17 s on 4 vCPUs (Intel Xeon)."]}}